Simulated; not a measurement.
{"formula": "Sr8Sb4OF2", "space_group": "I4/mmm", "property": "Seebeck coefficient against doping and temperature", "of": {"carriers": "electrons"}, "method": {"name": "Boltzmann equation at a constant relaxation time, on HSE06's bands with spin–orbit coupling, as our own script fitted them to its levels and r²SCAN's", "program": "The DFT code and BoltzTraP2 26.3.1", "known_error": "In our only tests with gaps over 1 eV in r²SCAN, on three oxides and TiCoSb, whose gaps reach 2.2 eV, it fell short of all 14 measured coefficients, typically by a third."}, "notes": ["BoltzTraP2 interpolated the bands from 97 k-points that symmetry leaves distinct, and misses further points near the edges by about 3 meV.", "Each mass is that of one parabolic band with as many electrons and the same conductivity or Seebeck coefficient.", "The values without an axis are for grains of all orientations side by side.", "While one sign of carrier conducts, the coefficient depends on how the relaxation time changes with energy, and not on its length. The second set of values has scattering in proportion to the density of states, which in doped crystals missed measurements by more, nearly always falling short, and sometimes had the wrong sign.", "Doping only moves the Fermi level in the static crystal's bands, which is crude at 10²¹ per cm³. Phonon drag and polarons are left out, and whether the crystal can be so doped or so heated isn't calculated.", "The remaining notes are on the crystal's structure and ground state.", "The gap in r²SCAN+rVV10 is typically 20 to 30% too narrow, by our tests.", "With spin–orbit coupling a gap in r²SCAN+rVV10 is usually too narrow, so it needn't be nearer the real one than the gap without."], "caution": "Some of these results are doubtful; see the notes after them.", "structure": {"cell": {"a": 4.909, "c": 35.729}, "sites": [["Sr", "4c", 0, 0.5, 0], ["Sr", "4d", 0, 0.5, 0.25], ["Sr", "4e", 0, 0, 0.0828], ["Sr", "4e", 0, 0, 0.3407], ["Sb", "4e", 0, 0, 0.1781], ["Sb", "4e", 0, 0, 0.4333], ["O", "2a", 0, 0, 0], ["F", "4e", 0, 0, 0.2715]], "relaxed_in": "r²SCAN+rVV10", "starting_structure": "a calculated one, made by putting other elements into a structure from the Materials Project or the Crystallography Open Database and relaxing it with the learned potential PET-OMat"}, "values": {"seebeck_coefficient_microvolt_per_K": null}, "ground_state": {"method": "r²SCAN+rVV10", "program": "dft", "energy_above_hull_meV_per_atom": 17, "magnetic_order": "none"}, "notes_on_the_results": {"notes": ["The fit to HSE06's levels misses by more than our check allows. So the figures are only a guide, and aren't counted as this crystal's values.", "Its coefficient falls faster with doping than any band allows, so the sums have failed.", "The bands are r²SCAN's, corrected by a fit to HSE06's own levels at 60 k-points. Near the edges the fit misses a point that is left out of it by about 47 meV, on average.", "The bands have a gap of 1.35 eV, against a gap of 1.16 eV in r²SCAN with spin–orbit coupling.", "Within 0.3 eV of their bottom, the conduction bands have minima at the zone-boundary point k = (0, 0, 1) (one valley). Here k is in the reciprocal axes of the conventional cell. Near the conduction band's bottom the fit misses one of HSE06's own levels by 163 meV, so a valley there may be only the fit's, and the electrons' masses and coefficients may be well off. Valleys with a barrier of under 15 meV between them count as one.", "The undoped values hang on the gap, and the coefficient above all on the assumption that electrons and holes have the same relaxation time. At 900 K they hold only for a perfect crystal, since a real one's defects can outnumber so few carriers. At 300 and 600 K the gap is too wide for the sums to give them.", "A null Seebeck coefficient at one doping is where the Fermi level would lie over 0.5 eV beyond the gap, which wasn't calculated.", "The highest power factor is sought among the dopings of 10¹⁷ to 10²¹ per cm³ that give the coefficient the carriers' own sign, and leave the Fermi level within 0.5 eV of the gap. At 900 K it is still rising at one of those limits. At 900 K its coefficient is under 100 μV/K in size, so the carriers' own conduction of heat would leave a poor thermoelectric."]}, "run_times": {"this_property": ["r²SCAN single point, 2 runs (15 atoms): 10 s (25 k-points) and 23 s (128 k-points) on 4 vCPUs (AMD EPYC).", "r²SCAN single point with band energies, 2 runs (15 atoms, 25 k-points): 10 s (bands at 3 k-points) and 19 s (bands at 31 k-points) on 4 vCPUs (AMD EPYC).", "r²SCAN+SOC single point with band energies, 6 runs (15 atoms, 25 k-points): from 10 s (bands at 4 k-points) to 42 s (bands at 39 k-points) on 16 vCPUs, summing to 2.8 min.", "Gaussian-process model of a hybrid's correction to the bands, 5 runs: 1 to 3 s each on 4 vCPUs (AMD EPYC), summing to 8 s.", "HSE06+SOC single point with band energies, 9 runs (15 atoms, 25 k-points, bands at 6 k-points, light settings): 91 s to 2.8 min each on 32 vCPUs (Intel Xeon), summing to 18 min.", "BoltzTraP2, band interpolation and Boltzmann transport (15 atoms, 15 bands, 97 irreducible k-points): 9 s on 4 vCPUs (AMD EPYC).", "BoltzTraP2, band interpolation and search for valleys (15 atoms, 15 bands, 97 irreducible k-points): 7 s on 4 vCPUs (AMD EPYC).", "Together these used 10 vCPU-hours."]}}